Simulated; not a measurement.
{"formula": "Na3Cd2SbS6", "space_group": "C2/m", "property": "refractive index and optical absorption", "method": {"name": "r²SCAN by independent particles, moved to HSE06's gap, without excitons, local fields, phonons or spin–orbit coupling", "program": "dft", "known_error": "In our tests on 54 crystals with direct gaps over 1.2 eV, it missed the refractive index measured below the gap by 3% on average, while Abbe numbers were about a quarter too high, and absorption near the edge was often only half the measured."}, "notes": ["If p, d or f levels of Sb form a band edge, spin–orbit coupling mixes them, which can brighten a weak or forbidden transition, though not one that parity forbids, and can shrink the spread between polarisations.", "The onsets share the error of HSE06's gap. In our tests on 150 semiconductors to which it gave 1 to 4 eV, HSE06 missed the measured gap by 0.3 eV on average, and was up to about 1 eV too narrow in ionic ones.", "Coordinates of k are in the reciprocal axes of the conventional cell."], "caution": "Some of these results are doubtful; see the notes after them.", "structure": {"cell": {"a": 6.68, "b": 11.556, "c": 6.968, "beta": 108.84}, "sites": [["Na", "2a", 0, 0, 0], ["Na", "4g", 0, 0.3331, 0], ["Cd", "4h", 0, 0.1667, 0.5], ["Sb", "2d", 0, 0.5, 0.5], ["S", "4i", 0.2621, 0, 0.7174], ["S", "8j", 0.2292, 0.3439, 0.7219]], "relaxed_in": "r²SCAN", "starting_structure": "a calculated one from the Alexandria database"}, "values": {"refractive_index_at_long_wavelengths": 2.39, "electronic_permittivity": 5.73, "refractive_index_at_589_nm": 2.64, "refractive_index_at_589_nm_by_polarisation": {"nearly perpendicular to the ab plane": 2.54, "along b": 2.67, "at 6° from a": 2.71}, "birefringence_at_long_wavelengths": 0.112, "birefringence_at_589_nm": 0.17, "abbe_number": null, "onset_of_direct_absorption_at_1_per_μm_eV": 1.95, "onset_above_band_gap_eV": 0.3, "onset_of_direct_absorption_at_10_per_μm_eV": 2.56, "direct_absorption_at_589_nm_per_μm": 2.3, "efficiency_of_an_ideal_solar_cell_0.5_μm_thick_by_direct_absorption_percent": 19.4}, "ground_state": {"method": "r²SCAN", "program": "dft", "energy_above_hull_meV_per_atom": 15, "magnetic_order": "none"}, "notes_on_the_results": {"notes": ["Every transition is moved up by 0.61 eV, which makes the least direct gap 1.76 eV, as in HSE06. The band gap in HSE06 is 1.65 eV, and without phonons nothing is absorbed between the two.", "The transition across r²SCAN's least direct gap, at a point near k = (0.63, 0, −0.53), is forbidden or nearly so: its Kane energy 2|p|²/m is under 0.01 eV. No transition at that point up to 3.0 eV higher has a mean Kane energy of 1 eV.", "Some polarisation reaches 1 per μm at 1.92 eV, and at 2.21 eV all of them do, a spread of 0.29 eV. The first polarisation lies along b and the last nearly perpendicular to the ab plane, 90° apart.", "Up to 9 eV, the mean ε₂, smoothed by 0.1 eV, has peaks of 1.8 at 2.7 eV, 1.8 at 3.7 eV and 15 at 6.1 eV.", "Light of 589 nm lies above the direct gap, so the index there is the real part of a complex one, which we haven't tested and which can change fast with the wavelength. The mean index rises by 0.0973 from 656 to 486 nm, for an Abbe number of 16.8, which doesn't count, since the crystal absorbs at or near those wavelengths.", "Sunlight (AM1.5G) offers 24.0 mA/cm² above the band gap of 1.65 eV, of which a film 500 nm thick on a mirror, with no reflection at its front, absorbs 15.7 by direct transitions. With only the radiative loss of a perfect absorber with that gap, a film's efficiency would be 19.4%.", "The remaining notes are on the crystal's structure and ground state.", "Without spin–orbit coupling, a narrow gap in r²SCAN of a compound of Sb, Te, Hg or Tl can be too wide as well as too narrow."]}, "run_times": {"this_property": ["HSE06 single point with band energies (12 atoms, 63 k-points, bands at 10 k-points): 25 s on 16 vCPUs (Intel Xeon).", "r²SCAN single point with independent-particle optics (12 atoms, 84 k-points, 108 bands, k·p interpolation between the k-points): 60 s on 4 vCPUs (Intel Xeon).", "r²SCAN single point with independent-particle optics (12 atoms, 84 k-points, 1 k-point for the optics, 18 empty bands): 20 s on 4 vCPUs (Intel Xeon).", "Together these used 12 vCPU-minutes."]}}